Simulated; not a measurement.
{"formula": "YMn7O12", "space_group": "Im-3", "property": "band gap", "method": {"name": "HSE06, without phonons or spin–orbit coupling", "program": "dft", "known_error": "In our tests HSE06 and r²SCAN disagreed on which magnets are half-metals, as on Co₂MnSi and Co₂FeSi, and we have no test of one spin's gap against measurement."}, "notes": ["HSE06 exaggerates a metal's splitting of the spins, and can make a half-metal of one that really has no such gap, or no moments.", "The calculation keeps the crystal's symmetry, so it could miss a gap that needs orbitals or charges to order, or atoms to pair.", "The remaining notes are on the crystal's structure and ground state.", "r²SCAN+U can choose the wrong magnetic order, or give one to a crystal that really has none."], "caution": "The crystal's structure or ground state is in some doubt; see the notes after the results.", "values": {"band_gap_eV": 0.0, "gap_of_one_spin_eV": 5.11, "sizes_of_the_largest_moments_within_atomic_spheres_μB": {"Mn": 3.5}}, "structure": {"cell": {"a": 7.433}, "sites": [["Y", "2a", 0, 0, 0], ["Mn", "6b", 0, 0.5, 0.5], ["Mn", "8c", 0.25, 0.25, 0.25], ["O", "24g", 0, 0.1734, 0.3047]], "relaxed_in": "r²SCAN+U (U = 1.7 eV on Mn)", "starting_structure": "a calculated one from the Open Quantum Materials Database"}, "ground_state": {"method": "r²SCAN+U", "program": "dft", "energy_above_hull_meV_per_atom": 48, "band_gap_eV": 0.0, "magnetic_order": "ferromagnetic", "kind_of_order_is_decided_in_this_method": false}, "notes_on_the_results": {"notes": ["It is a half-metal in HSE06: the minority spin has a gap of 5.11 eV, with the Fermi level about 3.2 eV above the gap's lower edge.", "In r²SCAN+U it is a half-metal too.", "The remaining notes are on the crystal's structure and ground state.", "The Mn ions lie on a symmetry axis and, by a rough count from the net moment, may have their d level partly filled, and no run started from a Jahn–Teller distortion that alternates from ion to ion. So r²SCAN+U could have missed a gap that needs such a distortion, or an order of the orbitals or charges.", "The crystal comes out as a metal with its U, which suits insulators: a U favours moments, and an order of charges or orbitals that would open a gap can be missed."]}, "run_times": {"this_property": ["HSE06 single point with band energies (20 atoms, 5×5×5 k-mesh, bands at 8 k-points, spin-polarised): 6.6 min on 16 vCPUs (AMD EPYC).", "HSE06 single point with band energies (20 atoms, 5×5×5 k-mesh, bands at 8 k-points, spin-polarised): 4.8 min on 32 vCPUs (AMD EPYC).", "PBEsol+U single point, 6 runs (20 atoms, 3×3×3 k-mesh, spin-polarised): 5 to 12 s each on 4 vCPUs (AMD EPYC), summing to 58 s.", "PBEsol+U search for the lowest filling of the orbitals (20 atoms, 3×3×3 k-mesh, spin-polarised, light settings): 9 s on 4 vCPUs (AMD EPYC).", "Together these used 4.4 vCPU-hours."]}}